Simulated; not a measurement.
{"formula": "BiPO4", "space_group": "P2_1/c", "property": "point defect", "of": {"defect": "S on O's site", "site": ["O", "4e", 0.1814, 0.5067, 0.2393]}, "method": {"name": "DD-RSH-CAM supercell at one k-point, with the atoms held where r²SCAN left them after a search in PBEsol, and corrected for its size", "program": "VASP 6.6.1, with our DFT code for the band gap and the permittivities, and pydefect 0.10.1 for the correction"}, "notes": ["No charge more positive than +4 was calculated, though it may reach one, so a level may be missing. An electron that might trap itself beside it wasn't sought. Only the nearest neighbours are listed, so longer bonds may be left out.", "The remaining notes are on the crystal's structure and ground state.", "With spin–orbit coupling a gap in r²SCAN is usually too narrow, so it needn't be nearer the real one than the gap without."], "caution": "Some of these results are doubtful; see the notes after them.", "values": {"host_band_gap_eV": 6.49, "stable_charges": [4, 2, 0, -4], "further_charges_may_be_stable": true, "transition_levels": [{"charges": "+4/+2", "above_valence_band_eV": 2.42, "below_conduction_band_eV": 4.07}, {"charges": "+2/0", "above_valence_band_eV": 2.52, "below_conduction_band_eV": 3.97}, {"charges": "0/-4", "above_valence_band_eV": 5.69, "below_conduction_band_eV": 0.79}]}, "structure": {"cell": {"a": 6.486, "b": 6.966, "c": 8.172, "beta": 126.43}, "sites": [["Bi", "4e", 0.1979, 0.1429, 0.2858], ["P", "4e", 0.315, 0.6623, 0.2018], ["O", "4e", 0.1418, 0.6577, 0.6233], ["O", "4e", 0.1814, 0.5067, 0.2393], ["O", "4e", 0.3542, 0.6014, 0.0376], ["O", "4e", 0.4072, 0.2042, 0.1155]], "relaxed_in": "r²SCAN", "starting_structure": "a calculated one from the Materials Project"}, "ground_state": {"method": "r²SCAN", "program": "our DFT code", "energy_above_hull_meV_per_atom": 0, "magnetic_order": "none"}, "notes_on_the_results": {"notes": ["Charges from +4 to −4 were calculated, in a supercell of 72 atoms whose images lie 9.5 Å apart. There, at one mean-value k-point, away from Γ, VASP relaxed 33 defect structures with PBEsol, and then, with r²SCAN, the best at each charge that the defect held. A relaxation stops, often at its first step in the second functional, once it is predicted to gain under 4 meV more in the first or 8 meV in the second, and that gain is counted. One that runs out of steps may have up to 50 meV left. The size correction (after Kumagai and Oba) uses a static permittivity of 21 to 72 by axis. Of three sites it is on the one that is lowest at a charge of 0, by 0.03 and 0.20 eV in PBEsol. Its other charges were started only there, and on another site its levels may differ. Of the four sites that O has, only three were calculated.", "VASP then ran DD-RSH-CAM on nine of the defect's structures and on the perfect cell, with the atoms held. Those are the states that were stable in r²SCAN or might become so, and the hybrid hasn't tested any other charge. The valence-band top is the perfect cell's highest level, moved by r²SCAN's step from its k-point to the true top, and the gap of 6.5 eV is DD-RSH-CAM's by our DFT code. These values leave out spin–orbit coupling, which narrows the ground state's gap by 0.70 eV. DD-RSH-CAM's share of exact exchange falls from 100% at short range to 24% at long range, which is the inverse of the crystal's electronic permittivity, and is half way between at 0.3 Å.", "As the Fermi level rises through the gap, the defect's charge goes from +4 to +2, then 0, then −4. (+4/+2) lies 2.42 eV above the valence-band top and 4.07 eV below the conduction-band bottom. It takes more than one electron at once (negative U), and there the charge +3 lies 1.04 eV higher. (+2/0) lies 2.52 eV above the valence-band top and 3.97 eV below the conduction-band bottom. It takes more than one electron at once (negative U), and there the charge +1 lies 0.41 eV higher. (0/−4) lies 5.69 eV above the valence-band top and 0.79 eV below the conduction-band bottom. It takes more than one electron at once (negative U), and there the charge −1 lies 0.21 eV higher, −2 lies 0.44 eV higher and −3 lies 0.73 eV higher.", "Counting from the valence-band top, the study from r²SCAN's energies, in HSE06's gap of 5.3 eV, has (+4/+2) at 1.33 eV; (+2/0) at 1.56 eV; (0/−4) at 4.98 eV. That puts (+4/+2) 3.99 eV, (+2/0) 3.77 eV and (0/−4) 0.35 eV below HSE06's conduction-band bottom.", "At a charge of 0, it has 1 P at 1.97 Å and 2 Bi at 2.70 to 2.75 Å, where O had 1 P at 1.53 Å and 2 Bi at 2.53 to 2.56 Å, and lies 0.5 Å off the site. At a charge of +2, it has 1 O at 1.68 Å, where O had 1 P at 1.53 Å (of which 1 P is now 2.12 Å away), and lies 1.0 Å off the site. At a charge of −4, it has 1 P at 2.06 Å and 2 Bi at 2.54 Å, where O had 1 P at 1.53 Å and 2 Bi at 2.53 to 2.56 Å, and lies 0.5 Å off the site, and 2 O atoms have moved 0.8 to 0.9 Å off their sites. At a charge of +4, it has 2 O at 1.59 to 1.63 Å, where O had 1 P at 1.53 Å (of which 1 P is now 2.49 Å away), and lies 1.4 Å off the site, and one O atom has moved 0.7 Å towards the defect's site.", "At a charge of +4, DD-RSH-CAM leaves a force of 1.6 eV/Å, net of any in the perfect cell, on an atom, so that state might gain up to some tenths of an eV by relaxing.", "In the study in r²SCAN, the last electron at a charge of −4 is bound hardly more deeply, if at all, than one that traps itself in the perfect crystal, which gains 0.56 eV with its self-interaction avoided. So it may belong or pass to the host, and that charge may not be stable. In our tests on nine oxides of Zn, Cd or main-group metals, DD-RSH-CAM's gap was always wider than the measured one, by 0.7 eV on average. So this gap may be too wide, and levels may lie nearer one edge or both than is given.", "The remaining notes are on the crystal's structure and ground state.", "Without spin–orbit coupling, a wide gap in r²SCAN of an oxide of Bi is typically within about 10% of the measured edge of absorption."], "on_the_method": {"known_error": "This sort of defect wasn't checked systematically, but donors' levels deeper than 0.1 eV were 0.4 eV from measured ones on average, and anion vacancies' 0.2 eV."}}, "run_times": {"this_property": ["Our DFT code, r²SCAN DFPT permittivity and Born charges with their ground state (24 atoms, 36 k-points, further k-points of its own for the field's response): 30 s on 4 vCPUs (AMD EPYC).", "Our DFT code, RPA@r²SCAN dielectric matrix at one q-point with its ground state (24 atoms, 2 k-points, 1,239 empty bands, 150 eV screening cutoff): 39 s on 16 vCPUs (Intel Xeon).", "Our DFT code, DD-RSH-CAM single point (24 atoms, 3×3×3 k-mesh): 77 s on 16 vCPUs (Intel Xeon).", "Our DFT code, DD-RSH-CAM's screened stand-in single point with band energies (24 atoms, 3×3×3 k-mesh, bands at 4 k-points): 2.0 min on 16 vCPUs (Intel Xeon).", "Our DFT code, r²SCAN single point (24 atoms, 36 k-points): 11 s on 4 vCPUs (AMD EPYC).", "Our DFT code, HSE06 single point with band energies (24 atoms, 3×3×3 k-mesh, bands at 4 k-points): 81 s on 16 vCPUs (Intel Xeon).", "Our DFT code, r²SCAN single point with band energies (24 atoms, 72 k-points, bands at 4 k-points): 9 s on 16 vCPUs (Intel Xeon).", "Our DFT code, r²SCAN DFPT Γ-point phonons, permittivity and Born charges with their ground state (24 atoms, 36 k-points, further k-points of its own for the field's response): 58 s on 16 vCPUs (AMD EPYC).", "pydefect, finite-size charge corrections, 42 runs: 2 to 4 s each on 4 vCPUs, summing to 1.9 min.", "Its runs, timed or not, include those on the perfect crystal, and the semilocal search for the defect's structures."]}}